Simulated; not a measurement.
{"formula": "LiNbO3", "space_group": "R-3", "property": "large polarons", "method": {"name": "r²SCAN, by Fröhlich's model and Feynman's solution of it, from the band masses, the Born charges and the vibrations at Γ", "program": "dft", "known_error": "In our tests on six simple semiconductors and halides, the electrons' coupling lay within 20% of the value that follows from measurements in five (listed by Devreese, arXiv:cond-mat/0004497) and was half of it in CuCl (whose measured phonon we took from memory), and holes, edges of d or f bands and compounds of Pb, Bi or Po weren't tested."}, "notes": ["Masses are in electron masses, at the polar phonons' energy from each band edge, and α is the Fröhlich coupling. The model leaves out short-range forces, which can trap a carrier whatever its α.", "Here k is in the reciprocal vectors of the cell that is given.", "The remaining notes are on the crystal's structure and ground state.", "A real form can lie above another if it is made at high pressure or temperature. DFT can also misrank two forms, as r²SCAN puts rutile above anatase, and hcp Co above bcc.", "In a wide-gap oxide of Ti, V, Nb, Ta, Mo or W, the gap in r²SCAN is typically 0 to 15% below the measured edge of absorption, by our tests."], "structure": {"cell": {"a": 5.209, "c": 14.219}, "sites": [["Li", "6c", 0, 0, 0.1433], ["Nb", "6c", 0, 0, 0.3562], ["O", "18f", 0.029, 0.3173, 0.2556]], "relaxed_in": "r²SCAN", "starting_structure": "a measured one from the Crystallography Open Database"}, "values": {"electron_frohlich_coupling": 5.53, "electron_polaron_binding_meV": null, "electron_polaron_mass_m_e": null, "hole_frohlich_coupling": 3.89, "hole_polaron_binding_meV": 324, "hole_polaron_mass_m_e": 6.8, "mean_longitudinal_polar_phonon_meV": 79}, "ground_state": {"method": "r²SCAN", "program": "dft", "energy_above_hull_meV_per_atom": 31, "magnetic_order": "none"}, "notes_on_the_results": {"notes": ["ε∞ is 4.15 and ε₀ is 21.6, and 1/ε∞ − 1/ε₀, as a mean over directions, is 0.195. The longitudinal polar modes that screen most lie between 48 and 102 meV.", "Electrons, at a point near k = (0.02, 0.47, 0.45): the conductivity mass is 3.8, and α uses ⟨√m⟩² = 4.4. Summed over the polar modes, α is 5.53, and with a mean phonon of 78 meV the length √(ħ/2mω) is 3.3 Å. The polaron is bound by 478 meV, and its mass is 32. With the band's anisotropy, the coupling adds to the polaron's mass, to first order, as α = 7.60 would in a round band. By direction and band, the masses run from about 1.3 to 17 or more, so one mass stands for them only roughly. The polaron's binding and mass count as no value, since so strongly coupled a carrier may well trap itself and hop, which a large polaron's model doesn't describe. Many carriers would lie further from the edge than the band was followed, so the conductivity mass and the polaron's mass are rough.", "Holes, at a point near k = (0.54, −0.47, 0.32): the conductivity mass is 2.4, and α uses ⟨√m⟩² = 2.2. Summed over the polar modes, α is 3.89, and with a mean phonon of 79 meV the length √(ħ/2mω) is 4.7 Å. The polaron is bound by 324 meV, and its mass is 6.8. With the band's anisotropy, the coupling adds to the polaron's mass, to first order, as α = 4.44 would in a round band. By direction and band, the masses run from about 1.1 to 5.1 or more, so one mass stands for them only roughly. So heavy a carrier, with so short a length, may really be a small polaron, which this model doesn't describe. The band is no ellipsoid, and by a rough estimate its warping could change the polaron's mass by a tenth to a fifth.", "Each band within 0.12 eV of an edge is calculated out to 0.4 Å⁻¹ from it, and interpolated smoothly between the calculated directions. The conductivity mass is from the carriers' mean squared speed in those bands, by Boltzmann's weights. Their kT is set to two fifths of the phonons' energy, so that a parabolic band's current would be carried at that energy.", "For the coupling and the range of masses, a band is taken as a parabola in each direction, which understates α and the polaron's mass where it flattens further out. Where it doesn't reach the phonons' energy, the parabola is fitted where it comes nearest to that, and is rough. In the coupling, a split-off band counts by its Boltzmann factor at 300 K, or is left out if it's over 0.04 eV away and flat in some direction. A polaron's mass is the conductivity mass times the factor that Feynman's whole solution gives for the ellipsoid that best fits its band.", "The remaining notes are on the crystal's structure and ground state.", "The crystal lies 31 meV per atom above another structure of this formula, a measured one (COD 2101175) in space group R3c."]}, "run_times": {"this_property": ["r²SCAN DFPT Γ-point phonons, permittivity and Born charges with their ground state (10 atoms, 98 k-points): 47 s on 16 vCPUs (AMD EPYC).", "r²SCAN single point with band energies, 2 runs (10 atoms, 98 k-points, bands at 393 k-points): 5 to 13 s each on 16 vCPUs.", "r²SCAN single point with band energies, 2 runs (10 atoms, 98 k-points, bands at 1 k-point): 4 s each on 4 vCPUs (Intel Xeon).", "Together these used 18 vCPU-minutes."]}}